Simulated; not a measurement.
{"formula": "MnP4O12", "space_group": "P2_1", "property": "refractive index and optical absorption", "method": {"name": "r²SCAN+U by independent particles, moved to HSE06's gap, without excitons, local fields, phonons or spin–orbit coupling", "program": "dft", "known_error": "We have no test on magnets, and in our tests on 54 other crystals with direct gaps over 1.2 eV, it missed the refractive index measured below the gap by 3% on average."}, "notes": ["In a magnet one shift for all transitions is crude, and those within an ion's own shell, which colour many such crystals, are missing.", "The onsets share the error of HSE06's gap. In our tests on 44 magnetic insulators of 3d metals, HSE06 missed the measured gap, mostly an edge of absorption, by 0.7 eV on average, and was usually too wide.", "Coordinates of k are in the reciprocal axes of the conventional cell.", "The remaining notes are on the crystal's structure and ground state.", "In our tests on oxides, the gap in r²SCAN with a U missed measured ones by 0.5 eV on average, and was about as often too wide as too narrow.", "r²SCAN+U can choose the wrong magnetic order, or give one to a crystal that really has none."], "caution": "The crystal's structure or ground state is in some doubt; see the notes after the results.", "structure": {"cell": {"a": 5.016, "b": 13.243, "c": 7.255, "beta": 101.57}, "sites": [["Mn", "2a", 0.0089, -0.002, 0.0137], ["P", "2a", 0.2758, 0.5924, 0.3627], ["P", "2a", 0.3847, 0.943, 0.4102], ["P", "2a", 0.4688, 0.3615, 0.9305], ["P", "2a", 0.4815, 0.1342, 0.9489], ["O", "2a", 0.1228, 0.5067, 0.2434], ["O", "2a", 0.1331, 0.9811, 0.2729], ["O", "2a", 0.1364, 0.686, 0.387], ["O", "2a", 0.1969, 0.3762, 0.9837], ["O", "2a", 0.2136, 0.1194, 0.009], ["O", "2a", 0.2831, 0.5766, 0.9345], ["O", "2a", 0.3521, 0.8927, 0.5813], ["O", "2a", 0.3038, 0.9255, 0.9622], ["O", "2a", 0.4421, 0.7492, 0.021], ["O", "2a", 0.4195, 0.541, 0.5538], ["O", "2a", 0.447, 0.3737, 0.7137], ["O", "2a", 0.4586, 0.1131, 0.7353]], "relaxed_in": "r²SCAN+U (U = 1.7 eV on Mn)", "starting_structure": "a calculated one from the Materials Project"}, "values": {"refractive_index_at_long_wavelengths": 1.71, "electronic_permittivity": 2.94, "refractive_index_at_589_nm": 1.77, "refractive_index_at_589_nm_by_polarisation": {"along b": 1.72, "at 26° from a": 1.73, "at 38° from c": 1.87}, "birefringence_at_long_wavelengths": 0.107, "birefringence_at_589_nm": 0.154, "abbe_number": null, "onset_of_direct_absorption_at_1_per_μm_eV": 3.13, "onset_above_band_gap_eV": 0.44, "onset_of_direct_absorption_at_10_per_μm_eV": 3.41, "direct_absorption_at_589_nm_per_μm": 0, "efficiency_of_an_ideal_solar_cell_0.5_μm_thick_by_direct_absorption_percent": 4.5}, "ground_state": {"method": "r²SCAN+U", "program": "dft", "energy_above_hull_meV_per_atom": 41, "magnetic_order": "ferromagnetic", "kind_of_order_is_decided_in_this_method": false}, "notes_on_the_results": {"notes": ["Every transition is moved up by 1.18 eV, which makes the least direct gap 2.69 eV, as in HSE06. That is also its band gap.", "The transition across r²SCAN+U's least direct gap, at the zone-boundary point k = (0.5, 0, 0), is forbidden or nearly so: its Kane energy 2|p|²/m is under 0.01 eV. No transition at that point up to 3.0 eV higher has a mean Kane energy of 1 eV.", "Direct absorption that is under 1 per μm, but can still matter in a thick piece, begins at the least direct gap of 2.69 eV.", "Some polarisation reaches 1 per μm at 2.97 eV, and at 3.23 eV all of them do, a spread of 0.27 eV.", "Up to 10 eV, the mean ε₂, smoothed, has peaks of 1.5 at 3.5 eV, 2.0 at 4.5 eV and 2.0 at 5.4 eV.", "The mean index rises by 0.0607 from 656 to 486 nm, for an Abbe number of 12.8, which doesn't count, since the crystal absorbs at or near those wavelengths.", "Sunlight (AM1.5G) offers 4.1 mA/cm² above the band gap of 2.69 eV, of which a film 500 nm thick on a mirror, with no reflection at its front, absorbs 2.1. With only the radiative loss of a perfect absorber with that gap, a film's efficiency would be 4.5%.", "The remaining notes are on the crystal's structure and ground state.", "The crystal's relaxation moved far from the starting structure.", "Another structure of this formula, one from the Materials Project in space group Pbcn, lies 9 meV per atom below the crystal.", "The magnetic order is undecided, since the lowest states are too close to rank with confidence."]}, "run_times": {"this_property": ["HSE06 single point with band energies (34 atoms, 18 k-points, bands at 2 k-points, spin-polarised): 10 min on 16 vCPUs (Intel Xeon).", "r²SCAN+U single point with independent-particle optics, 2 runs (34 atoms, 80 k-points, spin-polarised): 76 s (1 k-point for the optics, 59 empty bands) and 23 min (111 empty bands) on 16 vCPUs (AMD EPYC).", "Together these used 9.1 vCPU-hours."]}}